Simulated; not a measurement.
{"formula": "Mn(SO2)2(AsF6)2", "space_group": "Fdd2", "property": "relaxed structure and formation energy", "method": {"name": "r²SCAN+U (U = 1.7 eV on Mn)", "program": "dft", "known_error": "On oxides and halides with a U in our tests, it missed measured formation enthalpies by 0.03 eV per atom and volumes by 1% on average. Its competing phases and elements may have used one too. Put on one zero, their energies agreed within 0.13 meV per atom in nine of ten, but about one magnetic run in fifty ended in another state."}, "notes": ["A learned potential took the relaxation's first steps, and DFT finished it. No distortion of lower symmetry was looked for, except any that an order of spins or orbitals brings, so the crystal may be unstable against one.", "The hull is built from a list of measured and predicted phases of these elements, in the same method. Most of those were relaxed by a learned potential and then loosely by DFT, which in a few left the potential's cell as it was.", "The energies of the metals with a U, and of O₂, F₂ and Cl₂, each have a shift that is fitted to measured formation enthalpies.", "In our tests on fluorides of Cr and Co, the method favoured the metal's higher valence by about 0.2 eV per metal atom, which bears on the energy above the hull.", "A label such as O1 counts that element's sites, in the structure's order.", "Our list of phases has no other structure of this formula, so none was compared.", "In our tests on five chlorides and bromides, the gap in r²SCAN with a U was up to 1.5 eV too narrow. We have tested no fluoride, whose gap may be several eV too narrow.", "r²SCAN+U can choose the wrong magnetic order, or give one to a crystal that really has none."], "structure": {"cell": {"a": 15.06, "b": 18.086, "c": 9.063}, "sites": [["Mn", "8a", 0, 0, 0.0061], ["As", "16b", 0.0893, 0.1927, 0.946], ["S", "16b", 0.0943, 0.1536, 0.4628], ["O", "16b", 0.0649, 0.1054, 0.3477], ["O", "16b", 0.0871, 0.4571, 0.6728], ["F", "16b", 0.0033, 0.2031, 0.0699], ["F", "16b", 0.0168, 0.1834, 0.802], ["F", "16b", 0.0708, 0.4278, 0.0846], ["F", "16b", 0.0838, 0.0951, 0.9812], ["F", "16b", 0.0854, 0.4486, 0.3491], ["F", "16b", 0.0964, 0.2873, 0.9234]], "relaxed_in": "r²SCAN+U (U = 1.7 eV on Mn)", "before_relaxation": {"source": "a measured one from the Crystallography Open Database", "space_group": "Fdd2", "cell": {"a": 15.068, "b": 17.916, "c": 9.212}, "sites": [["Mn", "8a", 0, 0, 0], ["As", "16b", 0.0927, 0.1933, 0.9472], ["S", "16b", 0.0979, 0.1535, 0.4608], ["O", "16b", 0.0656, 0.1052, 0.3539], ["O", "16b", 0.0847, 0.4561, 0.6675], ["F", "16b", 0.0079, 0.2074, 0.0637], ["F", "16b", 0.0221, 0.1848, 0.806], ["F", "16b", 0.0694, 0.4251, 0.0917], ["F", "16b", 0.083, 0.097, 0.9856], ["F", "16b", 0.0845, 0.4492, 0.3463], ["F", "16b", 0.1034, 0.2867, 0.9222]]}}, "values": {"formation_energy_eV_per_atom": -2.079, "energy_above_hull_meV_per_atom": 27, "band_gap_eV": 3.02, "gap_is_direct": true, "least_direct_gap_eV": 3.02, "density_g_per_cm3": 3.02, "volume_Å3_per_atom": 14.69, "magnetic_order": "antiferromagnetic", "kind_of_order_is_decided_in_this_method": true, "net_moment_μB_per_formula_unit": 0.0, "dimensions_of_bonding": 3, "is_polar": true, "nearest_neighbours_Å": {"S–O": 1.43, "As–F": 1.71, "Mn–F": 2.13}, "neighbours": {"Mn": "4 F (2 at 2.13 and 2 at 2.15 Å) and 2 O at 2.15 Å [MnF₄O₂ octahedron, angles 86 to 98°]", "As": "6 F at 1.71 to 1.80 Å [AsF₆ octahedron]", "S": "2 O at 1.43 and 1.46 Å (116° apart)", "O1": "1 S at 1.43 Å", "O2": "1 S at 1.46 Å and 1 Mn at 2.15 Å (S–O–Mn 148°)", "F1, F2, F3 and F6": "1 As at 1.71 to 1.73 Å", "F4 and F5": "1 As at 1.79 to 1.80 Å and 1 Mn at 2.13 to 2.15 Å (As–F–Mn 146 to 157°)"}, "lowest_mixture_of_other_formulas": [{"formula": "Mn(AsF6)2", "space_group": "I-42d", "share_of_atoms": 0.357, "formation_energy_eV_per_atom": -2.441, "structure_is_from": "the Materials Project"}, {"formula": "MnS2O6F2", "space_group": "P-3", "share_of_atoms": 0.262, "formation_energy_eV_per_atom": -1.838, "structure_is_by_analogy": true}, {"formula": "AsF3", "space_group": "Pna2_1", "share_of_atoms": 0.191, "formation_energy_eV_per_atom": -2.286, "structure_is_from": "the Materials Project"}, {"formula": "SOF2", "space_group": "P2_1/c", "share_of_atoms": 0.191, "formation_energy_eV_per_atom": -1.666, "structure_is_from": "the Materials Project"}], "energy_above_that_mixture_meV_per_atom": 27}, "measured": ["Measured at an unlisted temperature: a = 15.068 Å, b = 17.916 Å and c = 9.212 Å (Lork et al., Journal of Fluorine Chemistry 110, 109, 2001; COD 1534708). The relaxed volume is 0.7% smaller. In the measured cell, the relaxed fractional coordinates put every atom within 0.12 Å of its measured place.", "Measured: volume 14.80 Å³/atom (diffraction)."], "notes_on_the_results": {"notes": ["Through its 2 O and 4 F, Mn shares corners with 4 As. Through its 6 F, As shares corners with 2 Mn. That count leaves out S.", "The formation energy is relative to Mn's fitted energy, black As (not its usual form), orthorhombic S₈, O₂'s fitted energy and F₂'s fitted energy.", "The relaxed crystal is itself among the listed phases, one from the Materials Project, and the Materials Project or the COD lists a sample in its space group.", "Occupations of the d shells' natural orbitals, out of 1 for each spin, with U = 1.7 eV on Mn: Mn, majority 1.00, 0.99 × 4 and minority 0.07, 0.06, 0.02 × 3.", "The band gap is direct, at Γ."]}, "run_times": {"relaxation_and_ground_state": ["The learned potential PET-OMat, first guess at the structure, which DFT may not use (42 atoms): 16 s on 4 vCPUs (AMD EPYC).", "r²SCAN+U single point, 9 runs (spin-polarised): from 18 s (42 atoms, 16 k-points) to 71 s (42 atoms, 60 k-points) on 16 vCPUs (AMD EPYC), summing to 5.5 min.", "r²SCAN+U relaxation (42 atoms, 16 k-points, spin-polarised, 9 steps): 64 s on 16 vCPUs (AMD EPYC).", "r²SCAN+U single point with band energies, 2 runs (42 atoms, 60 k-points, spin-polarised): 84 s (bands at 14 k-points) and 2.1 min (bands at 46 k-points) on 16 vCPUs (AMD EPYC).", "Together these used 2.7 vCPU-hours."]}}